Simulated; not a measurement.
{"formula": "Ca8Bi5Sb", "space_group": "I-4", "property": "plasma frequency and Fermi velocity", "method": {"name": "r²SCAN+rVV10", "program": "The DFT code and BoltzTraP2 26.3.1", "known_error": "In our tests on 28 metals, its plasma frequencies missed the measured ones by 13% in the median and were mostly too high, most of all in the magnets Fe and FeSn, at 1.7 and 2.6 times the measured."}, "notes": ["BoltzTraP2 interpolated the bands from 186 irreducible k-points. The sums over the Fermi surface are at 300 K, without spin–orbit coupling. The plasma frequency is Drude's, unscreened. All electrons are taken to have one mean free path λ, which isn't calculated. Correlations that make electrons heavier are left out."], "caution": "The crystal's structure or ground state is in some doubt; see the notes after the results.", "values": {"plasma_frequency_eV": 1.92, "rms_fermi_velocity_1e5_m_per_s": 2.49, "resistivity_times_mean_free_path_1e-16_ohm_m2": 38.0, "lowest_plasma_frequency_eV": 1.87, "highest_plasma_frequency_eV": 1.94, "resistivity_times_mean_free_path_along_best_axis_1e-16_ohm_m2": 36.9, "resistivity_times_mean_free_path_along_worst_axis_1e-16_ohm_m2": 40.5}, "structure": {"cell": {"a": 9.559, "c": 9.58}, "sites": [["Ca", "8g", 0.0733, 0.18, 0.302], ["Ca", "8g", 0.074, 0.3265, 0.9534], ["Bi", "2a", 0, 0, 0], ["Bi", "8g", 0.1238, 0.2509, 0.6277], ["Sb", "2c", 0, 0.5, 0.25]], "relaxed_in": "r²SCAN+rVV10", "starting_structure": "a calculated one from the Alexandria database"}, "ground_state": {"method": "r²SCAN+rVV10", "program": "dft", "energy_above_hull_meV_per_atom": 5, "magnetic_order": "none"}, "notes_on_the_results": {"notes": ["The plasma frequency is 1.94 eV in the ab plane and 1.87 along c, with a root mean square of 1.92. On their own k-mesh, these sums have 0.71 states per eV and atom at the Fermi level.", "The resistivity times λ is 36.9 × 10⁻¹⁶ Ω m² in the ab plane and 40.5 along c, with a harmonic mean of 38.0.", "The remaining notes are on the crystal's structure and ground state.", "The ground state's Fermi level lies about 0.7 eV below a gap of about 1.3 eV, with 2 holes between them for every 14 atoms.", "Spin–orbit coupling takes the ground state's density of states at the Fermi level from 0.68 to 0.39 per eV per atom. So large a change may come from a sharp peak, and is then unreliable."]}, "run_times": {"this_property": ["r²SCAN+rVV10 single point with band energies, 5 runs (14 atoms, 96 k-points): from 16 s (bands at 32 k-points) to 64 s (bands at 320 k-points) on 16 vCPUs (AMD EPYC), summing to 3.5 min.", "BoltzTraP2, band interpolation and Boltzmann transport, 3 runs (14 atoms, 6 bands): from 2 s (32 irreducible k-points) to 3 s (186 irreducible k-points) on 4 vCPUs (AMD EPYC), summing to 7 s.", "Together these used 57 vCPU-minutes."]}}